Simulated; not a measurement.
{"formula": "Ba2Sn", "space_group": "Pnma", "property": "Seebeck coefficient against doping and temperature", "of": {"carriers": "holes"}, "method": {"name": "Boltzmann equation at a constant relaxation time, on r²SCAN's bands with spin–orbit coupling", "program": "The DFT code and BoltzTraP2 26.3.1", "known_error": "In our tests on 18 doped crystals with gaps under 1 eV in r²SCAN, it missed 76 measured coefficients by 24 μV/K in the median, and nine in ten by under 100. Our checks add no k-points between the lines that a note describes, so a value can occasionally be off by several times what they show, above all where many bands cross near an edge, as in a supercell."}, "notes": ["The undoped values hang on the gap, and the coefficient above all on the assumption that electrons and holes have the same relaxation time. At 300 K they hold only for a perfect crystal, since a real one's defects can outnumber so few carriers.", "Each mass is that of one parabolic band with as many holes and the same conductivity or Seebeck coefficient. Those are of the holes alone, and count the undoped crystal's own among them.", "The values without an axis are for grains of all orientations side by side.", "While one sign of carrier conducts, the coefficient depends on how the relaxation time changes with energy, and not on its length. The second set of values has scattering in proportion to the density of states, which in doped crystals missed measurements by more, nearly always falling short, and sometimes had the wrong sign.", "Doping only moves the Fermi level in the static crystal's bands, which is crude at 10²¹ per cm³. Phonon drag and polarons are left out, and whether the crystal can be so doped or so heated isn't calculated."], "caution": "Some of these results are doubtful; see the notes after them.", "values": {"net_doping_per_cm3": [1e+18, 1e+19, 1e+20, 1e+21], "seebeck_coefficient_microvolt_per_K": {"300 K": [400, 215, 70, 51], "600 K": [33, 266, 158, 84], "900 K": [-63, 19, 213, 116]}, "seebeck_coefficient_with_scattering_by_density_of_states_microvolt_per_K": {"300 K": [344, 166, 20, -49], "600 K": [-86, 159, 69, -63], "900 K": [-108, -73, 88, -27]}, "seebeck_coefficient_by_axis_microvolt_per_K": {"a": {"300 K": [415, 238, 102, 73], "600 K": [-53, 288, 221, 111], "900 K": [-101, -11, 260, 140]}, "b": {"300 K": [395, 209, 62, 33], "600 K": [72, 261, 137, 59], "900 K": [-27, 49, 192, 92]}, "c": {"300 K": [419, 234, 80, null], "600 K": [-27, 272, 180, null], "900 K": [-123, null, 232, null]}}, "conductivity_over_relaxation_time_1e18_per_ohm_m_s": {"300 K": [0.076, 0.72, 5.3, 20], "600 K": [0.28, 0.55, 3.9, 16], "900 K": [1.1, 1.0, 2.6, 13]}, "conductivity_over_relaxation_time_by_axis_1e18_per_ohm_m_s": {"a": {"300 K": [0.023, 0.22, 2.2, 20], "600 K": [0.15, 0.24, 1.9, 15], "900 K": [0.72, 0.67, 1.6, 11]}, "b": {"300 K": [0.18, 1.7, 11, 28], "600 K": [0.54, 1.2, 7.8, 24], "900 K": [1.9, 1.9, 4.8, 20]}, "c": {"300 K": [0.028, 0.28, 2.5, null], "600 K": [0.14, 0.25, 1.9, null], "900 K": [0.66, 0.61, 1.3, null]}}, "undoped_seebeck_coefficient_microvolt_per_K": {"300 K": -29, "600 K": -37, "900 K": -71}, "undoped_seebeck_coefficient_with_scattering_by_density_of_states_microvolt_per_K": {"300 K": -214, "600 K": -128, "900 K": -111}, "undoped_seebeck_coefficient_by_axis_microvolt_per_K": {"a": {"300 K": -261, "600 K": -120, "900 K": -110}, "b": {"300 K": 42, "600 K": 5, "900 K": -35}, "c": {"300 K": -97, "600 K": -100, "900 K": -131}}, "undoped_conductivity_over_relaxation_time_1e18_per_ohm_m_s": {"300 K": 0.01, "600 K": 0.28, "900 K": 1.1}, "undoped_conductivity_over_relaxation_time_by_axis_1e18_per_ohm_m_s": {"a": {"300 K": 0.0053, "600 K": 0.16, "900 K": 0.73}, "b": {"300 K": 0.021, "600 K": 0.54, "900 K": 1.9}, "c": {"300 K": 0.0043, "600 K": 0.14, "900 K": 0.67}}, "undoped_carriers_of_each_sign_per_cm3": {"300 K": 6.2e+16, "600 K": 2.3e+18, "900 K": 1.4e+19}, "fermi_level_below_the_valence_band_top_eV": {"300 K": [-0.06, 0.01, 0.12, 0.29], "600 K": [-0.13, -0.06, 0.08, 0.26], "900 K": [-0.17, -0.14, -0.01, 0.21]}, "conductivity_mass_in_electron_masses": {"300 K": [0.37, 0.39, 0.53, 1.4], "600 K": [0.56, 0.57, 0.73, 1.7], "900 K": [1.0, 1.0, 1.2, 2.2]}, "seebeck_mass_in_electron_masses": {"300 K": [0.51, 0.51, 0.52, 1.7], "600 K": [0.61, 0.62, 0.71, 1.5], "900 K": [0.9, 0.9, 0.98, 1.4]}, "highest_power_factor_over_relaxation_time_1e10_W_per_m_K2_s": {"300 K": 5.3, "600 K": 12, "900 K": 18}, "doping_at_that_power_factor_per_cm3": {"300 K": 8e+20, "600 K": 7e+20, "900 K": 6e+20}, "seebeck_coefficient_at_that_power_factor_microvolt_per_K": {"300 K": 55, "600 K": 92, "900 K": 136}, "with_a_coefficient_of_at_least_100_microvolt_per_K": {"highest_power_factor_over_relaxation_time_1e10_W_per_m_K2_s": {"300 K": 3.7, "600 K": 11}, "doping_at_that_power_factor_per_cm3": {"300 K": 2e+19, "600 K": 5e+20}, "seebeck_coefficient_at_that_power_factor_microvolt_per_K": {"300 K": 155, "600 K": 100}}, "gap_of_these_bands_eV": 0.25}, "structure": {"cell": {"a": 8.816, "b": 5.672, "c": 10.656}, "sites": [["Ba", "4c", 0.0202, 0.25, 0.178], ["Ba", "4c", 0.1533, 0.25, 0.5795], ["Sn", "4c", 0.2491, 0.25, 0.8975]], "relaxed_in": "r²SCAN", "starting_structure": "a calculated one from the Materials Project"}, "ground_state": {"method": "r²SCAN", "program": "dft", "energy_above_hull_meV_per_atom": 0, "magnetic_order": "none"}, "notes_on_the_results": {"notes": ["The undoped crystal's own electrons and holes change the coefficient by 10 μV/K or more up to 10¹⁹ per cm³ at 600 K and up to 10²⁰ at 900 K, and the second set's often at heavier doping and lower temperature too. Those values, of which some even have their sign reversed, hang on the gap, and on giving electrons and holes the same relaxation time. r²SCAN usually makes a gap too narrow. HSE06 gives these bands a gap of 0.38 eV.", "The bands have a gap of 0.25 eV, against a gap of 0.25 eV without spin–orbit coupling.", "Within 0.3 eV of their top, the valence bands have maxima at Γ (one valley), at a point near k = (0, 0, 0.28) (2 valleys, 0.21 eV lower) and at a point near k = (0, 0.4, 0) (2 valleys, 0.24 eV lower). Here k is in the reciprocal axes of the conventional cell. Valleys with a barrier of under 15 meV between them count as one. Where two bands cross, the interpolation can make the crossing look like a valley.", "The sums count the calculated bands' states within 1.2 eV of the band edges, with BoltzTraP2's limit on the Fermi function's argument (fd._FD_XMAX) set to 60. For the second set, our script finds the mean squared velocity at each energy in bins of 0.005 meV, on up to eight randomly shifted k-meshes.", "BoltzTraP2 interpolated the bands from 356 k-points that symmetry leaves distinct, and misses further points near the edges by about 1 meV. The crystal's lattice planes lie up to 10.7 Å apart, so each k-point near a band edge was put on a line of 12 across the zone, at right angles to those planes. As a check, the sums were repeated with lines of half as many, and with a Fourier series that is smoother from one line to the next, and on a coarser mesh of the interpolated bands, each time with other random shifts. That changes the given tables of Seebeck coefficients and conductivities by 4% or less, with a coefficient's size taken as at least 86 μV/K and at most 500. Any that it changes by over 5%, or doesn't give, is null, as is an axis's coefficient wherever its conductivity is. So is any mass or power factor that rests on one, or itself changes by over 10%, or whose best doping isn't settled.", "The highest power factor is sought among the dopings of 10¹⁷ to 10²¹ per cm³ that give the coefficient the carriers' own sign, and leave the Fermi level within 0.5 eV of the gap. At 300 and 600 K its coefficient is under 100 μV/K in size, so the carriers' own conduction of heat would leave a poor thermoelectric.", "The remaining notes are on the crystal's structure and ground state.", "In r²SCAN, a gap as narrow as this crystal's is often half the real one, or less."]}, "run_times": {"this_property": ["r²SCAN+SOC single point with band energies, 5 runs (12 atoms, 54 k-points): from 30 s (bands at 24 k-points) to 12 min (bands at 245 k-points) on 16 vCPUs, summing to 15 min.", "BoltzTraP2, band interpolation and Boltzmann transport, 4 runs (12 atoms, 18 bands): from 13 s to 30 s (both of those: 356 irreducible k-points) on 4 vCPUs (AMD EPYC), summing to 78 s.", "BoltzTraP2, band interpolation and search for valleys (12 atoms, 18 bands, 117 irreducible k-points): 4 s on 4 vCPUs (AMD EPYC).", "Together these used 4.1 vCPU-hours."]}}